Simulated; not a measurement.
{"formula": "LaIn2S4", "space_group": "Cmcm", "property": "plasma frequency and Fermi velocity", "method": {"name": "r²SCAN", "program": "The DFT code and BoltzTraP2 26.3.1", "known_error": "In our tests on 28 metals, its plasma frequencies missed the measured ones by 13% in the median and were mostly too high, most of all in the magnets Fe and FeSn, at 1.7 and 2.6 times the measured."}, "notes": ["BoltzTraP2 interpolated the bands from 795 irreducible k-points. The sums over the Fermi surface are at 300 K, without spin–orbit coupling. The plasma frequency is Drude's, unscreened. All electrons are taken to have one mean free path λ, which isn't calculated. Correlations that make electrons heavier are left out."], "values": {"plasma_frequency_eV": 2.81, "rms_fermi_velocity_1e5_m_per_s": 5.4, "resistivity_times_mean_free_path_1e-16_ohm_m2": 35.0, "lowest_plasma_frequency_eV": 0.86, "highest_plasma_frequency_eV": 3.62, "resistivity_times_mean_free_path_along_best_axis_1e-16_ohm_m2": 22.4, "resistivity_times_mean_free_path_along_worst_axis_1e-16_ohm_m2": 324}, "structure": {"cell": {"a": 3.962, "b": 12.697, "c": 12.954}, "sites": [["La", "4c", 0, 0.1126, 0.25], ["In", "8f", 0, 0.3692, 0.0634], ["S", "4a", 0, 0, 0], ["S", "4c", 0, 0.4471, 0.25], ["S", "8f", 0, 0.2772, 0.6174]], "relaxed_in": "r²SCAN", "starting_structure": "a calculated one from the Alexandria database"}, "ground_state": {"method": "r²SCAN", "program": "dft", "energy_above_hull_meV_per_atom": 83, "magnetic_order": "none"}, "notes_on_the_results": {"notes": ["The plasma frequency is 3.62 eV along c, 3.14 along a and 0.86 along b, with a root mean square of 2.81. On their own k-mesh, these sums have 0.24 states per eV and atom at the Fermi level.", "The resistivity times λ is 22.4 × 10⁻¹⁶ Ω m² along c, 26.3 along a and 324 along b, with a harmonic mean of 35.0."]}, "run_times": {"this_property": ["r²SCAN single point with band energies, 7 runs (14 atoms, 180 k-points): from 10 s (bands at 54 k-points) to 36 s (bands at 795 k-points) on 16 vCPUs (AMD EPYC), summing to 2.4 min.", "BoltzTraP2, band interpolation and Boltzmann transport, 4 runs (14 atoms, 4 bands): from 3 s (54 irreducible k-points) to 5 s (795 irreducible k-points) on 4 vCPUs (Intel Xeon), summing to 14 s.", "Together these used 39 vCPU-minutes."]}}